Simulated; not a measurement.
{"what": "The least recoil energy that knocks H off a surface, as in sputtering and in the ion step of plasma atomic layer etching", "surface": "β-Si₃N₄(0001) with 6.0 Si–H and 6.0 NH per nm²", "kick": "It's given to the H atom, along the outward normal.", "series": "Other records change the material, its ending, the modifier, its coverage, the kicked atoms or the angle.", "method": "Born–Oppenheimer molecular dynamics in plane-wave PAW DFT, with r²SCAN in VASP, a cutoff of 400 eV and no dipole correction. It has Γ alone, Gaussian smearing of 0.08 eV, whose free energy it follows, and the PAW files H, N and Si.", "search": "The kicked atoms are given one common velocity, and the rest start still, at 0 K. Velocity Verlet moves them on VASP's forces, with no thermostat and a time step that keeps each move under about 0.1 Å. As bonds stretch, the electrons are solved again from spin-polarised starts, and a lower state is taken. A trial near the threshold then goes back to about where that state became the lower. The energy that it still gains is added to the outward motion of the kicked atoms and their ligands. A trial ends once the leading atom has turned back, or has come clear, with whatever it carries, by 2.5 Å more than the covalent radii's sum and at least 4 Å, or by 0.8 Å less once it's over the whole slab and pulled by under 0.2 eV/Å. One that does neither in 1.6 ps or 700 steps, or that nears the slab's next image, counts as not leaving. One that is clear counts as leaving if it has energy to spare. That is its kinetic energy along the normal, less the binding that remains and the numerical drift of the total energy, of which a hot molecule, or one with atoms that weren't kicked, is charged only its rise's share. The binding comes from the slab and the fragment calculated apart, each neutral and as it stands. Kicks are tried until one that takes it off and one that doesn't lie within 6%. That assumes that a stronger kick never does less, which can fail where the atom runs into others or can take them with it. Where that seemed likely, a weaker kick was tried too.", "limits": "This is one site and one direction, and counts only the first flight. What leaves is taken to be neutral, and the electrons stay in their lowest state that was found. Their total spin is free to change, which a real flight may be too quick for, and would then cost more. There are no vibrations, which would spread the threshold, and no spin–orbit coupling, which would lower it for a heavy open-shell atom. It isn't the ion energy at which sputtering begins, since an ion passes on only part of its energy, and that has to be turned outwards.", "check_against_measurements": "Three thresholds in r²SCAN were checked against electron-beam damage. A threshold's largest part is the energy to free an atom, which was checked by 24 elements' cohesive energies, without zero-point or spin–orbit terms. In r²SCAN those are a mean of 0.36 eV (6%) off, and the differences between elements 0.51 eV (25%), of which 94% have the right sign. The three thresholds meet the marks that were set beforehand, and those differences miss theirs, of 20%. Neither check has a surface of this sort, so it's unchecked.", "slab": "H₃₆N₆₀Si₄₅, over 150 Å². The slab was cut from the bulk crystal, with five atomic planes. Its lowest layers are held at the bulk's places, and their cut bonds are capped with H. Its top was annealed with the learned potential PET-MAD-S 1.6, and r²SCAN+rVV10 then chose among several forms. The crystal's own narrow channels run straight through the slab, to its held back. Its lattice is r²SCAN+rVV10's, from our DFT code. Its free atoms were relaxed in r²SCAN in VASP, to a largest force of 0.03 eV/Å.", "threshold_in_r²SCAN": {"eV": 4.22, "between_eV": [4.147, 4.375], "found": "where the spare energy vanishes, by interpolation", "the_H_leaves_just_above_it_as": "H", "ratio_to_the_frozen_removal_energy": 1.03}, "the_kicked_atoms": {"about": "In r²SCAN, before the kick. Bonds are judged by distance, up to 1.25 times the covalent radii's sum, but none is counted between a compound's cations, and only one for an H on a non-metal. Bader's charges scatter by about 0.1 e between like atoms.", "kicked_mass_Da": 1.0, "depth_of_the_H_under_the_highest_atom_Å": 0.0, "bonds_to_the_rest_Å": {"H–Si": [1.48]}, "Bader_charges_e": {"the_kicked_H": -0.67, "mean_of_the_atoms_that_hold_it": {"Si": 2.97}}, "the_slab's_gap_on_these_k_points_eV": 4.6}, "frozen_removal_energy": {"about": "The energy to take the kicked atoms far away with every atom frozen, theirs and the slab's, as single points on the r²SCAN structure. The slab and the free atoms are each neutral, and each the lowest that a few starting spins led to. The other methods start from r²SCAN's electronic states, and only rVV10 has long-range dispersion. Nothing relaxes, so it's more than a desorption energy.", "eV": {"r²SCAN": 4.08, "r²SCAN+rVV10": 4.1, "PBEsol": 4.07, "RPBE": 3.89, "HSE06": 4.05}, "the_methods": "agree that it costs energy", "spread_eV": 0.21, "spread_%_of_r²SCAN's": 5.1, "moments_in_r²SCAN_μB": {"free H": 1, "the slab that is left": 1.0}}, "trials_in_r²SCAN": [{"kick_eV": 4.147, "outcome": "H comes clear, but would fall back", "after_fs": 28, "steps_calculated": 41, "highest_rise_Å": 2.64, "kinetic_energy_along_the_normal_eV": 0.02, "binding_that_remains_eV": 0.1, "spare_eV": -0.07, "gained_by_changes_of_spin_state_eV": 0.01, "drift_of_the_total_energy_%_of_the_kick": -0.2}, {"kick_eV": 4.375, "outcome": "H leaves", "after_fs": 21, "steps_calculated": 37, "highest_rise_Å": 2.76, "kinetic_energy_along_the_normal_eV": 0.23, "binding_that_remains_eV": 0.09, "spare_eV": 0.14, "gained_by_changes_of_spin_state_eV": 0.03, "drift_of_the_total_energy_%_of_the_kick": -0.1}, {"kick_eV": 6.013, "outcome": "H leaves", "after_fs": 11, "steps_calculated": 36, "highest_rise_Å": 2.74, "kinetic_energy_along_the_normal_eV": 1.93, "binding_that_remains_eV": 0.1, "spare_eV": 1.83, "gained_by_changes_of_spin_state_eV": 0.01, "drift_of_the_total_energy_%_of_the_kick": -0.1}], "the_slowest_flight_that_left": {"about": "In r²SCAN, after the kick of 4.375 eV. The rise, the kinetic energy and the pull are along the normal, for the centre of mass of the kicked atoms with any ligands that hung on them, less any that have broken away. Their moment is that within the PAW spheres, which hold only part of it.", "columns": ["fs", "rise_Å", "kinetic_energy_eV", "the_cell's_potential_energy_eV", "pull_back_eV_per_Å", "moment_μB"], "rows": [[1.94, 0.53, 3.37, 1.0, 2.85, 0.0], [4.3, 1.06, 1.9, 2.41, 2.58, 0.0], [7.55, 1.57, 0.89, 3.35, 1.21, 0.26], [11.97, 2.06, 0.48, 3.76, 0.58, 0.32], [17.65, 2.53, 0.28, 3.97, 0.28, 0.35]], "hardest_pull_eV_per_Å": 2.9, "at_a_rise_of_Å": 0.62, "as_H_comes_clear": {"angle_from_the_normal_deg": 31, "kinetic_energy_of_its_sideways_motion_eV": 0.09, "kinetic_energy_of_the_slab_eV": 0.03, "largest_move_of_an_atom_of_the_slab_Å": 0.08}}, "least_energy_of_a_particle_that_could_give_the_kick": {"about": "By the kinematics of one elastic head-on collision, from the r²SCAN threshold. They hold only for one direct hit from behind the atom, as by an electron that has crossed a thin foil, and aren't thresholds for a plasma's ions.", "an_ion_eV": {"He": 6.57, "Ne": 23.3, "Ar": 44.0, "Kr": 89.8, "Xe": 140.0}, "an_electron_keV": 1.94}, "tests_of_the_method": {"The frozen removal energy in r²SCAN on a shifted 2×2 mesh": {"eV": 4.08, "difference_eV": 0.0, "difference_%": 0.0}}, "structure": {"about": "In Å, with atoms counted from 0.", "cell": [[13.158, 0.0, 0.0], [-6.579, 11.395, 0.0], [0.0, 0.0, 22.2]], "symbols": ["Si", "Si", "Si", "Si", "Si", "Si", "Si", "Si", "Si", "N", "N", "N", "N", "N", "N", "N", "N", "N", "N", "N", "N", "Si", "Si", "Si", "Si", "Si", "Si", "Si", "Si", "Si", "N", "N", "N", "N", "N", "N", "N", "N", "N", "N", "N", "N", "Si", "Si", "Si", "Si", "Si", "Si", "Si", "Si", "Si", "N", "N", "N", "N", "N", "N", "N", "N", "N", "N", "N", "N", "Si", "Si", "Si", "Si", "Si", "Si", "Si", "Si", "Si", "N", "N", "N", "N", "N", "N", "N", "N", "N", "N", "N", "N", "Si", "Si", "Si", "Si", "Si", "Si", "Si", "Si", "Si", "N", "N", "N", "N", "N", "N", "N", "N", "N", "N", "N", "N", "H", "H", "H", "H", "H", "H", "H", "H", "H", "H", "H", "H", "H", "H", "H", "H", "H", "H", "H", "H", "H", "H", "H", "H", "H", "H", "H", "H", "H", "H", "H", "H", "H", "H", "H", "H"], "positions": [[1.52, 2.207, 3.197], [1.52, 9.804, 3.197], [8.099, 6.006, 3.197], [3.908, 4.011, 3.197], [10.487, 0.212, 3.197], [-2.672, 7.809, 3.197], [1.152, 5.177, 3.197], [7.731, 1.378, 3.197], [7.731, 8.975, 3.197], [2.193, 3.798, 3.197], [8.772, 0.0, 3.197], [-4.386, 7.597, 3.197], [-0.203, 9.989, 3.197], [6.376, 6.19, 3.197], [-0.203, 2.392, 3.197], [4.609, 2.426, 3.197], [4.609, 10.023, 3.197], [-1.97, 6.225, 3.197], [-4.406, 10.375, 3.197], [2.173, 6.577, 3.197], [8.752, 2.779, 3.197], [5.059, 1.591, 4.649], [5.059, 9.188, 4.649], [-1.52, 5.39, 4.649], [-3.908, 11.183, 4.649], [2.672, 7.384, 4.649], [9.251, 3.586, 4.649], [-1.152, 10.017, 4.649], [5.427, 6.218, 4.649], [-1.152, 2.42, 4.649], [4.386, 0.0, 4.649], [4.386, 7.597, 4.649], [-2.193, 3.798, 4.649], [0.203, 5.205, 4.649], [6.782, 1.406, 4.649], [6.782, 9.003, 4.649], [1.97, 1.372, 4.649], [1.97, 8.969, 4.649], [8.549, 5.171, 4.649], [4.406, 4.818, 4.649], [10.985, 1.02, 4.649], [-2.173, 8.617, 4.649], [1.509, 2.212, 6.094], [1.509, 9.808, 6.094], [8.088, 6.01, 6.094], [3.909, 4.0, 6.094], [10.488, 0.201, 6.094], [-2.67, 7.799, 6.094], [1.16, 5.184, 6.094], [7.739, 1.386, 6.094], [7.74, 8.983, 6.094], [2.193, 3.798, 6.11], [8.772, 0.0, 6.11], [-4.386, 7.597, 6.11], [-0.219, 9.989, 6.103], [6.36, 6.19, 6.103], [-0.219, 2.392, 6.103], [4.617, 2.413, 6.103], [4.617, 10.01, 6.103], [-1.962, 6.211, 6.103], [-4.398, 10.389, 6.103], [2.181, 6.59, 6.103], [8.76, 2.792, 6.103], [5.077, 1.591, 7.568], [5.077, 9.187, 7.568], [-1.502, 5.389, 7.568], [-3.916, 11.199, 7.568], [2.663, 7.4, 7.568], [9.242, 3.602, 7.568], [-1.161, 10.002, 7.568], [5.418, 6.204, 7.568], [-1.162, 2.405, 7.568], [4.386, 0.0, 7.684], [4.386, 7.597, 7.683], [-2.193, 3.799, 7.683], [0.213, 5.185, 7.533], [6.792, 1.387, 7.533], [6.792, 8.984, 7.533], [1.982, 1.391, 7.533], [1.981, 8.987, 7.534], [8.561, 5.189, 7.534], [4.384, 4.82, 7.533], [10.963, 1.021, 7.534], [-2.195, 8.618, 7.533], [1.561, 2.196, 9.008], [1.561, 9.793, 9.008], [8.141, 5.995, 9.008], [3.896, 4.053, 9.008], [10.475, 0.254, 9.008], [-2.682, 7.851, 9.008], [1.121, 5.147, 9.008], [7.7, 1.349, 9.008], [7.7, 8.945, 9.008], [2.193, 3.798, 9.158], [8.772, 0.0, 9.158], [-4.386, 7.597, 9.158], [-0.144, 9.959, 8.951], [6.435, 6.161, 8.951], [-0.144, 2.361, 8.951], [4.606, 2.493, 8.951], [4.605, 10.089, 8.951], [-1.973, 6.291, 8.951], [-4.463, 10.34, 8.951], [2.117, 6.541, 8.951], [8.695, 2.743, 8.951], [4.546, 1.866, 2.36], [4.546, 9.463, 2.36], [-2.033, 5.664, 2.36], [-3.89, 10.602, 2.359], [2.69, 6.803, 2.359], [9.268, 3.005, 2.359], [-0.657, 10.323, 2.36], [5.922, 6.525, 2.36], [-0.657, 2.727, 2.36], [1.971, 1.461, 2.0], [1.971, 9.058, 2.0], [8.55, 5.26, 2.0], [4.328, 4.775, 2.0], [10.907, 0.976, 2.0], [-2.251, 8.573, 2.0], [0.28, 5.159, 2.0], [6.859, 1.361, 2.0], [6.859, 8.958, 2.0], [4.555, 1.936, 9.798], [4.554, 9.532, 9.798], [-2.021, 5.735, 9.799], [-3.956, 10.576, 9.799], [2.623, 6.777, 9.799], [9.2, 2.981, 9.799], [-0.602, 10.281, 9.798], [5.978, 6.485, 9.797], [-0.602, 2.68, 9.799], [2.006, 1.397, 10.168], [2.006, 8.995, 10.168], [8.585, 5.196, 10.168], [4.365, 4.838, 10.168], [10.945, 1.039, 10.168], [-2.213, 8.636, 10.168], [0.207, 5.161, 10.168], [6.785, 1.363, 10.168], [6.786, 8.959, 10.168]], "held_atoms": [0, 1, 2, 3, 4, 5, 6, 7, 8, 9, 10, 11, 12, 13, 14, 15, 16, 17, 18, 19, 20, 21, 22, 23, 24, 25, 26, 27, 28, 29, 30, 31, 32, 33, 34, 35, 36, 37, 38, 39, 40, 41, 105, 106, 107, 108, 109, 110, 111, 112, 113, 114, 115, 116, 117, 118, 119, 120, 121, 122], "kicked_atoms": [132], "direction_of_the_kick": [0, 0, 1], "moves_of_over_0.2_Å_by_the_end_of_the_trial_at_4.375_eV": {"H 132": [-0.39, 0.67, 2.76]}}, "run_times": ["r²SCAN relaxation in VASP (141 atoms): 366 s on 32 vCPUs (AMD EPYC).", "single point in VASP (r²SCAN), 7 runs (140 to 141 atoms): 72 to 631 s each on 32 vCPUs (AMD EPYC, Intel Xeon).", "single points of a free atom or molecule in VASP, in several spin states (r²SCAN) (1 atoms): 19 s on 16 vCPUs (Intel Xeon).", "a leg of a r²SCAN trajectory in VASP, 3 runs (141 atoms): 1,747 to 2,917 s each on 32 vCPUs (AMD EPYC, Intel Xeon).", "single points in VASP (r²SCAN, r²SCAN+rVV10, PBEsol, RPBE), 2 runs (140 to 141 atoms): 128 to 170 s each on 32 vCPUs (AMD EPYC, Intel Xeon).", "single points of a free atom or molecule in VASP, in several spin states (r²SCAN, r²SCAN+rVV10, PBEsol, RPBE) (1 atoms): 44 s on 16 vCPUs (Intel Xeon).", "r²SCAN single point in VASP, with Bader's charges by critic2 (141 atoms): 102 s on 32 vCPUs (AMD EPYC).", "single points in VASP (r²SCAN, HSE06), 2 runs (140 to 141 atoms): 463 to 984 s each on 32 vCPUs (AMD EPYC, Intel Xeon).", "single points of a free atom or molecule in VASP, in several spin states (r²SCAN, HSE06) (1 atoms): 64 s on 16 vCPUs (AMD EPYC)."]}